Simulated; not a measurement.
{"formula": "Cs3NaNp2Te6", "space_group": "C2/m", "property": "refractive index and optical absorption", "method": {"name": "r²SCAN+rVV10 by independent particles, moved to HSE06's gap, without excitons, local fields, phonons or spin–orbit coupling", "program": "dft", "known_error": "We have no test on magnets, and in our tests on 54 other crystals with direct gaps over 1.2 eV, it missed the refractive index measured below the gap by 3% on average."}, "notes": ["In a magnet one shift for all transitions is crude, and those within an ion's own shell, which colour many such crystals, are missing. Its magnetic order, with its orbitals, has less symmetry than the given structure, and so adds to any difference between polarisations. Domains, or warmth, would average that part out. With Np, spin–orbit coupling could lower the edge by anything from almost nothing to about 1.2 eV, and no value from this spectrum is corrected for that. If p, d or f levels of Np and Te form a band edge, spin–orbit coupling mixes them, which can brighten a weak or forbidden transition, though not one that parity forbids, and can shrink the spread between polarisations. r²SCAN+rVV10 misplaces the f levels of Np, so the transitions from or to them are unreliable.", "Spin–orbit coupling, which is left out, splits a partly filled f shell, and may change the gap and this spectrum markedly.", "The onsets share the error of HSE06's gap. We have no test on such magnets, and in our tests on four magnetic dioxides of actinides HSE06 missed the measured gap by 0.3 eV on average.", "The remaining notes are on the crystal's structure and ground state.", "A partly filled 5f shell has several states in r²SCAN, and a calculation can end in one that is up to 0.1 eV per atom above the lowest, with another gap and another ranking of the magnetic orders.", "The ground state's moments on neptunium are the spins alone, without the orbital moments that spin–orbit coupling brings. The real moments on neptunium, and their order, may be quite different, or they may vanish.", "With moments on an open 5f shell, the gap in r²SCAN+rVV10 was typically one to two thirds of HSE06's in our tests, both without spin–orbit coupling, which may narrow them.", "With spin–orbit coupling a gap in r²SCAN+rVV10 is usually too narrow, so it needn't be nearer the real one than the gap without.", "r²SCAN+rVV10 can choose the wrong magnetic order, or give one to a crystal that really has none."], "caution": "The crystal's structure or ground state is in some doubt; see the notes after the results.", "structure": {"cell": {"a": 7.955, "b": 13.758, "c": 9.175, "beta": 106.55}, "sites": [["Cs", "2a", 0, 0, 0], ["Cs", "4g", 0, 0.3451, 0], ["Na", "2d", 0, 0.5, 0.5], ["Np", "4h", 0, 0.1679, 0.5], ["Te", "4i", 0.2092, 0, 0.6863], ["Te", "8j", 0.2424, 0.3222, 0.6942]], "relaxed_in": "r²SCAN+rVV10", "starting_structure": "a calculated one from the Alexandria database"}, "values": {"refractive_index_at_long_wavelengths": 2.49, "electronic_permittivity": 6.19, "refractive_index_at_589_nm": 2.92, "refractive_index_at_589_nm_by_polarisation": {"at 25° from c": 2.57, "at 15° from b": 3.03, "at 12° from a": 3.13}, "birefringence_at_long_wavelengths": 0.186, "birefringence_at_589_nm": 0.562, "abbe_number": null, "onset_of_direct_absorption_at_1_per_μm_eV": 1.72, "onset_above_band_gap_eV": 0.05, "onset_of_direct_absorption_at_10_per_μm_eV": 2.06, "direct_absorption_at_589_nm_per_μm": 12, "efficiency_of_an_ideal_solar_cell_0.5_μm_thick_by_direct_absorption_percent": 27.7}, "ground_state": {"method": "r²SCAN+rVV10", "program": "dft", "energy_above_hull_meV_per_atom": 17, "magnetic_order": "antiferromagnetic"}, "notes_on_the_results": {"notes": ["Every transition is moved up by 0.72 eV, which makes the least direct gap 1.67 eV, as in HSE06. That is also its band gap, to within 0.02 eV.", "The transition across r²SCAN+rVV10's least direct gap is forbidden or nearly so: its Kane energy 2|p|²/m is under 0.01 eV. The first transition at that point whose mean Kane energy is 1 eV or more lies 1.89 eV higher.", "Some polarisation reaches 1 per μm at 1.69 eV, and at 1.80 eV all of them do, a spread of 0.11 eV. The first polarisation lies at 21° from b and the last nearly perpendicular to the ab plane, 76° apart.", "Up to 9 eV, the mean ε₂, smoothed by 0.1 eV, has peaks of 3.9 at 2.3 eV, 6.1 at 4.4 eV and 7.0 at 7.3 eV.", "Light of 589 nm lies above the direct gap, so the index there is the real part of a complex one, which we haven't tested and which can change fast with the wavelength. The mean index doesn't rise from 656 nm to 486, where it is 3.02 and 2.35, so it has no Abbe number.", "Sunlight (AM1.5G) offers 23.6 mA/cm² above the band gap of 1.66 eV, of which a film 500 nm thick on a mirror, with no reflection at its front, absorbs 22.0. With only the radiative loss of a perfect absorber with that gap, a film's efficiency would be 27.7%.", "The remaining notes are on the crystal's structure and ground state.", "The ground state's band edges weren't searched for again with spin–orbit coupling, so its gap with that may be too wide."]}, "run_times": {"this_property": ["HSE06 single point with band energies, 2 runs (24 atoms, 6 k-points, bands at 8 k-points, spin-polarised): 42 to 69 min each on 32 vCPUs (Intel Xeon).", "PBEsol+U single point, with its SCF unconverged (24 atoms, 4 k-points, spin-polarised): 8.6 min on 4 vCPUs (AMD EPYC).", "PBEsol+U single point, 2 runs (24 atoms, 4 k-points, spin-polarised): 50 s to 19 min each on 4 vCPUs (Intel Xeon).", "PBEsol+U search for the lowest filling of the orbitals (24 atoms, 4 k-points, spin-polarised, light settings): 17 min on 4 vCPUs (Intel Xeon).", "r²SCAN+rVV10 single point with independent-particle optics, with its SCF unconverged, 2 runs (24 atoms, 48 k-points, spin-polarised): 9.2 min (1 k-point for the optics, 90 empty bands) and 14 min (208 empty bands) on 16 vCPUs (Intel Xeon).", "r²SCAN+rVV10 single point with independent-particle optics, 2 runs (24 atoms, 48 k-points, spin-polarised): 19 min (1 k-point for the optics, 90 empty bands) and 1.8 h (208 empty bands, k·p interpolation between the k-points) on 32 vCPUs (Intel Xeon).", "Together these used 136 vCPU-hours."]}}